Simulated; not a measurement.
{"formula": "ZnPd(NH3)4(C2O4)2·4H2O", "space_group": "I222", "property": "orbital make-up of the electronic states", "method": {"name": "r²SCAN+rVV10, with Löwdin's projections of the states", "program": "our DFT code", "known_error": "In our tests on 61 crystals, our DFT code and VASP agreed within 0.05 eV on a centre and 1 point on a share nine times in ten, but another choice of orbitals often changes a share by 10 to 60% of itself, and typically moves a centre by 0.1 eV, or by 0.3 for an early metal's d and 0.7 for a metal's p."}, "notes": ["Our DFT code projects the states on free atoms' orbitals, made orthogonal by Löwdin's method, and our own script averages over energy, so counts and shares are approximate.", "A shell's centre is the mean energy of the middle 80% of its filled states, over all its element's atoms, and its marks are the means around their 10% and 90% points. Its count includes its share of the bonds, so a formally empty shell has one too.", "In our tests against measurement (in arXiv:1505.05245 and arXiv:2007.11150), r²SCAN put the d states of Zn and Cd 1.6 to 3.2 eV too high.", "Energies are from the valence-band top, and states are counted down to −12 eV, or −17 for Zn 3d. A shell may have gaps between its marks, so its centre is a mean and needn't be a level. Weight in a distant band can pull a mark far out, and the centre too.", "The shares of the highest filled and the lowest empty state are means over any states that are degenerate with them. Those within 0.3 eV can differ, since a flatter band nearby can outweigh that state.", "The rest of the states lies in shells that aren't named, such as most elements' outer s, or in no orbital, as between the atoms. Most metals' empty p shells aren't projected on, so their neighbours' counts and shares take in part of that weight.", "The remaining notes are on the crystal's structure and ground state.", "In a crystal of molecules, the gap in r²SCAN+rVV10 was typically 35 to 45% narrower than by G₀W₀ in our tests."], "caution": "Some of these results are doubtful; see the notes after them.", "values": {"filled_shells": {"N 2p": {"electrons_per_atom": 4.3, "centre_eV": -5.63, "lower_mark_eV": -7.4, "upper_mark_eV": -2.5}, "H 1s": {"electrons_per_atom": 0.4, "centre_eV": -7.12, "lower_mark_eV": -8.5, "upper_mark_eV": -4.7}, "Zn 3d": {"electrons_per_atom": 10.0, "centre_eV": -3.93, "lower_mark_eV": -5.6, "upper_mark_eV": -1.8}, "Pd 4d": {"electrons_per_atom": 8.7, "centre_eV": -1.06, "lower_mark_eV": -5.0, "upper_mark_eV": -0.1}, "C 2p": {"electrons_per_atom": 1.9, "centre_eV": -6.58, "lower_mark_eV": -10.9, "upper_mark_eV": -3.0}, "O 2p": {"electrons_per_atom": 4.9, "centre_eV": -3.88, "lower_mark_eV": -8.0, "upper_mark_eV": -1.0}}, "shares_within_0.3_eV_of_the_valence_band_top_percent": {"Pd 4d": 59, "O 2p": 22, "N 2p": 6, "Zn 3d": 3, "the rest": 10}, "shares_within_0.3_eV_of_the_conduction_band_bottom_percent": {"O 2p": 32, "C 2p": 32, "Pd 4d": 15, "N 2p": 12, "H 1s": 2, "the rest": 8}, "shares_of_the_highest_filled_state_percent": {"Pd 4d": 76, "N 2p": 7, "O 2p": 5, "the rest": 12}, "shares_of_the_lowest_empty_state_percent": {"Pd 4d": 25, "C 2p": 23, "O 2p": 21, "N 2p": 15, "H 1s": 3, "the rest": 12}}, "structure": {"cell": {"a": 7.094, "b": 7.118, "c": 15.013}, "sites": [["N", "8k", 0.0027, 0.2068, 0.5952], ["H", "8k", 0.0016, 0.3617, 0.9456], ["H", "8k", 0.0175, 0.1481, 0.6569], ["H", "8k", 0.1171, 0.2867, 0.4046], ["H", "8k", 0.1103, 0.5048, 0.8124], ["H", "8k", 0.1133, 0.2975, 0.5873], ["Zn", "2a", 0, 0, 0], ["Pd", "2c", 0, 0, 0.5], ["C", "8k", 0.1101, 0.0052, 0.8191], ["O", "4g", 0, 0.2852, 0], ["O", "4j", 0, 0.5, 0.148], ["O", "8k", 0.1877, 0.0145, 0.7453], ["O", "8k", 0.1909, 0.0037, 0.8945]], "relaxed_in": "r²SCAN+rVV10", "starting_structure": "a calculated one from the Materials Project"}, "ground_state": {"method": "r²SCAN+rVV10", "program": "our DFT code", "energy_above_hull_meV_per_atom": 57, "magnetic_order": "none"}, "notes_on_the_results": {"notes": ["What a shell has below the lowest energy that is counted, as in the 2s bands of N, O and F, is left out, so its count can be short. That limit may run through a band here, so the marks and centres of C 2p may depend on it."]}, "run_times": {"this_property": ["Our DFT code, r²SCAN+rVV10 single point with density of states (42 atoms, 4×4×4 k-mesh, 9×9×9 k-mesh for the density of states): 1.8 min on 16 vCPUs (Intel Xeon)."]}}